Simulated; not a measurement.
{"property": "how strain changes a hop's barrier", "host": "bixbyite Y2O3", "formula": "Y2O3", "defect": "an interstitial Mg", "symbol": "Mg_i", "method": "Plane-wave PAW DFT, in a supercell of 160 sites with one k-point away from Γ, Gaussian smearing of 0.01 eV and no symmetry, at 0 K and without vibrations, dispersion or spin–orbit coupling. The starts are the lowest form and the highest saddle of the lowest path for long-range travel that a search with elastic bands had found in r²SCAN, without strain and with an older build. r²SCAN relaxed the atoms to 0.005 eV/Å without strain, and to 0.01 at each strain of the series. The saddle, to twice those forces, came from a minimum-mode search that tested its curvature and order once but not its ends, and was mostly followed by relaxations across that mode and our own Newton steps along it. HSE06 and PBEsol each moved the atoms again, without strain. Each method has its own lattice and elastic constants, and its cutoff's middle is 570 eV in r²SCAN, 510 eV in HSE06 and 510 eV in PBEsol. Each relaxed cell was searched for lower electronic states. A strained one starts from the unstrained structure and magnetic order, so another form may come lower under strain. Dipoles come from the stress less the perfect supercell's, averaged over the defect's own symmetry. Charged formation energies have Kumagai and Oba's correction, with r²SCAN's static permittivity and its slope in the strain. Their dipoles take the band edge's own slope, in place of the program's estimated offset. A barrier is a plain difference of energies.", "known_error": "This kind missed its check against measurements. The main methods missed five measured migration volumes, all small, by 93% of their mean size on average. Only one was in a host with a gap, germanium, where r²SCAN has the right sign but over twice the size. No saddle's anisotropy was checked. A migration volume can depend on the supercell's size, mostly in oxides and Ge. In r²SCAN a larger supercell changed 13 of 77 migration volumes by over 10% and 0.5 Å³, with a median of 19% among those. Ten of them were among the 32 in oxides, and two among the five in Ge.", "definitions": "Strain and stress are positive in tension. The conventional cell's a lies along x and its b in the plane of x and y, and tensors are listed as xx, yy, zz, yz, xz and xy. The elastic dipole is minus the formation energy's slope in the strain, with the atoms' chemical potentials fixed. The relaxation volume is that energy's slope in the pressure, where 1 Å³ is 6.24 meV/GPa. It's the crystal's change of volume at a fixed number of sites. An atom's listed neighbours are only its nearest, and may leave out bonds that are over about a tenth longer. A charged defect's values depend on where its electrons go, and have the Fermi level tied to the valence band's top unless they name the conduction band. Where a strain splits either edge, dipoles and slopes take its mean. The barrier is the saddle's energy over the lowest form's, which needn't lie beside it, and leaves out the defect's formation. The migration dipole is the saddle's less the mean over the lowest form's orientations, and a positive migration volume means that pressure raises the barrier. Under biaxial strain the crystal is a film on the named plane with a free face, and under uniaxial stress a bar along the named direction with free sides, both by linear elasticity. Slopes are for the printed orientation under each equivalent plane or direction. The series takes at each sign the one that lowers the energy most, as if the defect could turn, and does so for the form and the saddle separately, so it gives the easiest copy of this hop, which needn't be enough for long-range travel. The barrier's slopes hold only while a strain splits the lowest form's orientations by less than kT.", "notes": ["Another form lay within 0.15 eV of the lowest, and could fall below it under strain.", "This charge needn't be the stable one at a given Fermi level."], "host_crystal": {"space_group": "Ia-3", "a_b_c_Å": {"r²SCAN": [10.609, 10.609, 10.609], "HSE06": [10.587, 10.587, 10.587], "PBEsol": [10.544, 10.544, 10.544]}, "volume_per_atom_Å3": {"r²SCAN": 14.93, "HSE06": 14.83, "PBEsol": 14.65}, "bulk_modulus_GPa": {"r²SCAN": 149, "HSE06": 149, "PBEsol": 149}, "elastic_constants_in_r²SCAN_GPa": {"C11": 223, "C12": 112, "C44": 75}, "band_gap_eV": {"r²SCAN": 4.67, "HSE06": 5.69, "PBEsol": 4.12}, "gap_under_pressure_meV_per_GPa": {"r²SCAN": 27.2, "HSE06": 28.9, "PBEsol": 25.6}}, "lowest_form": {"charge": 2, "net_spin_μB": 0, "structure_in_r²SCAN": {"point_group_within_0.1_Å": "2", "in_words": "One Mg lies between the sites, with 4 O at 1.90 to 2.01 Å and 1 Y at 2.68 Å. The host's other largest moves are O by 0.30 Å and O by 0.30 Å.", "nearest_atoms_Å": ["Mg 0.00 0.00 0.00", "O -1.01 -1.17 1.11", "O 1.01 -1.17 -1.11", "O 1.29 1.01 1.16", "O -1.29 1.01 -1.16", "Y 0.00 2.68 0.00"]}, "Bader_charges_and_volumes_in_r²SCAN": "Mg +1.70 e and 4.5 Å³; the perfect host's O -1.47 e and 16.2 Å³; the perfect host's Y +2.21 e and 12.9 Å³", "elastic_dipole_eV": {"r²SCAN": [10.3, 9.3, 9.6, 0.0, -1.6, 0.0], "HSE06": [10.4, 9.3, 9.7, 0.0, -1.6, 0.0], "PBEsol": [10.2, 9.4, 9.5, 0.0, -1.4, 0.0]}, "relaxation_volume_Å3": {"r²SCAN": 10.5, "HSE06": 10.6, "PBEsol": 10.5}, "relaxation_volume_with_the_Fermi_level_at_the_conduction_band_Å3": {"r²SCAN": 19.2, "HSE06": 19.8, "PBEsol": 18.7}}, "saddle": {"charge": 2, "net_spin_μB": 0, "structure_in_r²SCAN": {"point_group_within_0.1_Å": "1", "in_words": "One Mg lies between the sites, with 3 O at 1.85 to 1.88 Å. The host's other largest moves are Y by 0.53 Å and Y by 0.32 Å.", "nearest_atoms_Å": ["Mg 0.00 0.00 0.00", "O -0.50 1.65 -0.68", "O 1.70 -0.41 -0.68", "O -0.60 -0.75 1.62", "Y 1.15 -2.28 0.83", "Y -2.37 0.89 0.95"]}, "Bader_charges_and_volumes_in_r²SCAN": "Mg +1.69 e and 5.3 Å³", "elastic_dipole_eV": {"r²SCAN": [8.0, 9.7, 10.7, -3.6, -2.4, -4.6], "HSE06": [8.0, 9.7, 10.7, -3.6, -2.5, -4.7], "PBEsol": [8.1, 9.8, 10.9, -3.6, -2.4, -4.5]}, "relaxation_volume_Å3": {"r²SCAN": 10.2, "HSE06": 10.2, "PBEsol": 10.3}, "relaxation_volume_with_the_Fermi_level_at_the_conduction_band_Å3": {"r²SCAN": 18.9, "HSE06": 19.5, "PBEsol": 18.5}}, "hop": {"largest_moves_between_its_ends": "Mg by (-1.4, -1.3, -1.1) Å", "barrier_eV": {"r²SCAN": 1.1, "HSE06": 1.15, "PBEsol": 1.03}, "migration_dipole_eV": {"r²SCAN": [-1.7, -0.1, 1.0, -3.6, -2.4, -4.6], "HSE06": [-1.8, -0.2, 0.9, -3.6, -2.5, -4.7], "PBEsol": [-1.6, 0.1, 1.2, -3.6, -2.4, -4.5]}, "migration_volume_Å3": {"r²SCAN": -0.3, "HSE06": -0.4, "PBEsol": -0.1}, "slopes_of_the_barrier": {"meV_per_%_of_biaxial_strain": {"(0 0 1)": {"r²SCAN": 28, "HSE06": 28, "PBEsol": 28}, "(0 1 0)": {"r²SCAN": 7, "HSE06": 7, "PBEsol": 4}, "(1 0 0)": {"r²SCAN": -27, "HSE06": -24, "PBEsol": -29}}, "meV_per_%_of_strain_under_uniaxial_stress": {"[1 1 0]": {"r²SCAN": 66, "HSE06": 68, "PBEsol": 65}, "[1 -1 0]": {"r²SCAN": -43, "HSE06": -45, "PBEsol": -42}, "[1 0 -1]": {"r²SCAN": -26, "HSE06": -27, "PBEsol": -27}, "[1 0 1]": {"r²SCAN": 31, "HSE06": 33, "PBEsol": 31}, "[0 1 -1]": {"r²SCAN": -54, "HSE06": -53, "PBEsol": -55}, "[0 1 1]": {"r²SCAN": 33, "HSE06": 33, "PBEsol": 32}}}, "classical_rates_with_an_assumed_prefactor_of_1e13_per_s": {"at_400_°C": {"log10_of_hops_per_s": {"r²SCAN": 4.8, "HSE06": 4.4, "PBEsol": 5.3}, "factor_at_1_GPa_of_pressure": {"r²SCAN": 1.0, "HSE06": 1.0, "PBEsol": 1.0}, "range_of_the_methods_in_decades": 0.8}}}, "agreement_of_the_methods": "Each of the defect's volumes and slopes has 3 methods. Of the 12 that aren't close to zero, they agree on every sign, and their range is a median 5% of the largest size.", "series_in_r²SCAN": {"hydrostatic_pressure": {"volume_change_%": [-1.5, 0.0, 1.5], "pressure_GPa": [2.31, 0.0, -2.16], "lowest_form": {"mean_distance_from_Mg_to_its_4_nearest_O_Å": [1.957, 1.958, 1.959]}, "saddle": {"mean_distance_from_Mg_to_its_3_nearest_O_Å": [1.861, 1.868, 1.874]}, "barrier_eV": [1.095, 1.098, 1.103]}, "biaxial_strain_on_(0 0 1)_unless_another_is_named": {"strain_%": [-2.0, -1.0, 0.0, 1.0, 2.0], "stress_GPa": [-4.7, -2.29, 0.0, 2.16, 4.2], "volume_change_per_unit_strain": 0.99, "lowest_form": {"plane": ["(1 0 0)", "(1 0 0)", null, "(0 1 0)", "(0 1 0)"], "mean_distance_from_Mg_to_its_4_nearest_O_Å": [1.953, 1.956, 1.958, 1.959, 1.956]}, "saddle": {"plane": ["(0 0 1)", "(0 0 1)", null, "(1 0 0)", "(1 0 0)"], "mean_distance_from_Mg_to_its_3_nearest_O_Å": [1.863, 1.865, 1.868, 1.873, 1.88]}, "barrier_eV": [1.038, 1.075, 1.098, 1.073, 1.029]}, "uniaxial_stress_along_[1 1 0]_unless_another_is_named": {"strain_%": [-1.0, 0.0, 1.0], "stress_GPa": [-1.81, 0.0, 1.76], "volume_change_per_unit_strain": 0.4, "lowest_form": {"direction": ["[1 0 1]", null, "[1 0 -1]"], "mean_distance_from_Mg_to_its_4_nearest_O_Å": [1.956, 1.958, 1.956]}, "saddle": {"direction": ["[1 1 0]", null, "[0 1 -1]"], "mean_distance_from_Mg_to_its_3_nearest_O_Å": [1.867, 1.868, 1.871]}, "barrier_eV": [1.047, 1.098, 1.063]}}, "run_times": ["r²SCAN relaxation and search for lower states of the perfect supercell, in the DFT code (160 atoms): 117 s on 16 vCPUs (AMD EPYC).", "r²SCAN relaxation and search for lower states, in the DFT code (161 atoms): 206 s on 16 vCPUs (Intel Xeon).", "r²SCAN relaxations and searches for lower states under strain of the perfect supercell, in the DFT code, 8 runs (160 atoms): 205 to 550 s each on 16 vCPUs (AMD EPYC).", "r²SCAN relaxations and searches for lower states under strain, in the DFT code (161 atoms): 1,223 s on 16 vCPUs (AMD EPYC).", "r²SCAN saddle search and search for lower states, in the DFT code (161 atoms): 523 s on 16 vCPUs (AMD EPYC).", "r²SCAN saddle searches and searches for lower states under strain, in the DFT code (161 atoms): 1,698 s on 16 vCPUs (AMD EPYC).", "HSE06 relaxation and search for lower states of the perfect supercell, in the DFT code (160 atoms): 39 s on one H200.", "HSE06 relaxation and search for lower states, in the DFT code (161 atoms): 36 s on one H100.", "HSE06 saddle search and search for lower states, in the DFT code (161 atoms): 40 s on one H100.", "PBEsol relaxation and search for lower states of the perfect supercell, in the DFT code (160 atoms): 136 s on 8 vCPUs (AMD EPYC).", "PBEsol relaxation and search for lower states, in the DFT code (161 atoms): 397 s on 8 vCPUs (Intel Xeon).", "PBEsol saddle search and search for lower states, in the DFT code (161 atoms): 209 s on 8 vCPUs (Intel Xeon)."]}